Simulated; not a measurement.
{"formula": "Sr4CuZnW2O12", "space_group": "P4/m", "property": "band gap and magnetic moments under pressure", "method": {"name": "r²SCAN, from cells of slightly less and more volume with the shape and atoms relaxed, at 0 K", "program": "dft", "known_error": "In our tests of r²SCAN on nine mostly stiff crystals without moments, the gap's dE/d ln V was on average 1.0 eV from the measured one and its dE/dP 7 meV per GPa, though a soft crystal's error per GPa can be many times that, and those tests say nothing of a magnet's slopes."}, "notes": ["The slopes leave out spin–orbit coupling, which can change them.", "The remaining notes are on the crystal's structure and ground state.", "r²SCAN can choose the wrong magnetic order, or give one to a crystal that really has none."], "caution": "The crystal's structure or ground state is in some doubt; see the notes after the results.", "structure": {"cell": {"a": 5.481, "c": 8.268}, "sites": [["Sr", "4i", 0, 0.5, 0.2506], ["Cu", "1a", 0, 0, 0], ["Zn", "1d", 0.5, 0.5, 0.5], ["W", "1b", 0, 0, 0.5], ["W", "1c", 0.5, 0.5, 0], ["O", "2g", 0, 0, 0.2688], ["O", "2h", 0.5, 0.5, 0.2331], ["O", "4j", 0.2165, 0.2948, 0], ["O", "4k", 0.1939, 0.7093, 0.5]], "relaxed_in": "r²SCAN", "starting_structure": "a calculated one from the Materials Project"}, "values": {"gap_slope_with_pressure_meV_per_GPa": -11.0, "gap_slope_with_log_volume_eV": 1.63, "least_direct_gap_slope_with_log_volume_eV": null, "log_moment_slope_with_log_volume": 0.03, "hydrostatic_bulk_modulus_GPa": 147}, "ground_state": {"method": "r²SCAN", "program": "dft", "energy_above_hull_meV_per_atom": 16, "band_gap_eV": 0.31, "band_gap_with_spin_orbit_eV": 0.31, "magnetic_order": "antiferromagnetic"}, "notes_on_the_results": {"notes": ["With 1% less and more volume (steps of 0.01 in ln V), and the shape and atoms relaxed, in the same magnetic order, the pressure changes by +1.51 and −1.43 GPa, which is a bulk modulus of 147 GPa. Each 1% of volume changes a by 0.29% and c by 0.41%.", "The r²SCAN gap changes by −17 meV when squeezed and by +16 meV when stretched, so dE/d ln V is 1.63 eV and dE/dP is −11.0 meV per GPa.", "The least direct gap is given no slope, since the cell folds the bands of a smaller one.", "The integral of the spin density's size, which is 0.05 μB per atom, changes by −0.03% when squeezed and by +0.03% when stretched, so d ln m/d ln V is 0.03.", "The remaining notes are on the crystal's structure and ground state.", "Without a U, the gap in r²SCAN of a compound with moments on an open d shell can be several times too narrow."]}, "run_times": {"this_property": ["r²SCAN relaxation in a fixed cell, 5 runs (40 atoms, 75 k-points, spin-polarised): from 58 s (1 step) to 95 s (4 steps) on 16 vCPUs (AMD EPYC), summing to 6.0 min.", "r²SCAN single point with band energies, 3 runs (40 atoms, 75 k-points, bands at 22 k-points, spin-polarised): 36 to 97 s each on 16 vCPUs (AMD EPYC), summing to 2.9 min.", "Together these used 2.4 vCPU-hours."]}}